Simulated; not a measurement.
{"formula": "Ca3Ru2O7", "space_group": "Cmc2_1", "property": "a calculation that gave no result", "of": {"calculation": "a search for hops corrected by DFT", "settings": {"ion": "Ca", "by": "vacancy", "directions": 3}}, "method": {"name": "a search for hops corrected by DFT, for the crystal as relaxed in r²SCAN", "program": "UPET 0.3.1, and the DFT code"}, "notes": ["The remaining notes are on the crystal's structure and ground state.", "Without a U, r²SCAN can turn an insulating oxide or halide with moments into a metal.", "r²SCAN can give a metal moments that are too large, or that the real one lacks, and can choose the wrong order."], "caution": "The crystal's structure or ground state is in some doubt; see the notes after the results.", "structure": {"cell": {"a": 19.454, "b": 5.374, "c": 5.548}, "sites": [["Ca", "4a", 0, 0.2338, 0], ["Ca", "8b", 0.1884, 0.2431, 0.1151], ["Ru", "8b", 0.0988, 0.2526, 0.5595], ["O", "4a", 0, 0.338, 0.5803], ["O", "8b", 0.0806, 0.0519, 0.2602], ["O", "8b", 0.1169, 0.4504, 0.8542], ["O", "8b", 0.1987, 0.1794, 0.5382]], "relaxed_in": "r²SCAN", "starting_structure": "a calculated one from the Materials Project"}, "ground_state": {"method": "r²SCAN", "program": "dft", "energy_above_hull_meV_per_atom": 8, "magnetic_order": "ferromagnetic", "kind_of_order_is_decided_in_this_method": false}, "notes_on_the_results": {"notes": ["No barrier is given for Ca by vacancies in all three directions, since one candidate hop's saddle wasn't reached or wasn't sought, and the learned potential's rough energy halfway along it leaves open that this hop gives a lower path. The search ran in the learned potential PET-OMat, in a supercell of 96 atoms that repeats every 7.7 Å, with the crystal's lattice held. The vacancy is neutral, since the crystal is a metal. As the potential relaxes it in this supercell, without DFT, the vacancy is lowest at Ca2. It is 0.03 eV higher at Ca1. In r²SCAN, Ca2 is the lowest, and Ca1 is 0.23 eV higher. Energies are counted from the vacancy's lowest form, and the potential's values, in the same supercell, are in brackets. Those values and all of the potential's other figures below come from structures that the potential relaxed and DFT didn't. The vacancy's hop calculated in r²SCAN is one from Ca2 to Ca1, of 3.72 Å along ⟨201⟩, with its saddle at 2.66 eV (2.69). The potential's own energies, on structures that it relaxed and DFT didn't, give 2.69 eV in this supercell. Taken as they stand, DFT's give a path in all three directions at 2.66 eV. That figure fails a check, so it may be far off, and doesn't count as a value. The path also needs 2 other kinds of hop, with lower saddles, which only the potential calculated. In the supercell the potential has 1.00 eV for the saddle that limits its own easiest path, and on the same structures, with no atom moved, a second potential, MACE-MPA-0, has 0.82 eV.", "The remaining notes are on the crystal's structure and ground state.", "Learned potentials relaxed some other structures of this formula and put them higher, and DFT didn't calculate them, so one may still be lower.", "The magnetic order is undecided, since the lowest states are too close to rank with confidence.", "The ground state leaves out spin–orbit coupling, which is strong on Ru, and can change or remove the moments, and with them the order and any gap."]}, "run_times": {"this_calculation": ["The learned potential PET-OMat, relaxations and nudged elastic bands for a vacancy's hops, then single points of the smaller cell in MACE-MPA-0 (95 atoms, at least 7 paths, minima and saddles relaxed again with 287 atoms): 18 min on 16 vCPUs (AMD EPYC).", "The learned potential PET-OMat, finite-difference Hessian to precondition DFT's steps, 3 runs (95 atoms): 59 to 96 s each on 4 vCPUs (AMD EPYC), summing to 4.2 min.", "r²SCAN single point, 9 runs (95 atoms, 64 k-points, spin-polarised): 6.6 to 11 min each on 16 vCPUs (AMD EPYC), summing to 78 min.", "Together these used 26 vCPU-hours."]}}